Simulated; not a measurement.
{"material": "amorphous Al₈₁Si₁₉ oxide", "nominal_atomic_percent": {"Al": 31.21, "O": 61.46, "Si": 7.32}, "how_its_cells_were_made": "The learned potential PET-MAD-S 1.6 cooled 6 melts of about 102 atoms (starting temperature 3100 to 3400 K) at 69 to 76 K/ps, with its pressure corrected to DFT's, to 45% of their starting temperature, and then to 300 K in a few ps. VASP, in r²SCAN+rVV10 without spin, then relaxed each glass's atoms and volume at 0 K. Springs kept the hot anions from pairing. So fast a quench leaves more disorder than a real glass has, and the composition may really crystallise or unmix.", "cell": "Number 3 of 6. One cell's values scatter about the glass's.", "atoms_in_the_cell": {"Al": 32, "O": 62, "Si": 7}, "structure": {"method": "A learned potential's quench, last relaxed in r²SCAN+rVV10 by our DFT code.", "cubic_cell_side_angstrom": 10.408, "positions_angstrom": {"Al": [[5.16, 9.59, 7.67], [7.37, 6.13, 5.67], [7.36, 4.44, 8.41], [2.56, 2.08, 8.89], [9.14, 6.27, 9.98], [6.17, 2.16, 6.59], [10.12, 3.58, 9.1], [8.88, 2.38, 6.61], [7.5, 9.16, 5.64], [8.96, 1.33, 0.62], [9.99, 8.74, 9.78], [0.58, 6.51, 2.08], [1.15, 2.21, 6.62], [2.27, 8.13, 9.29], [8.13, 10.34, 8.24], [2.86, 8.47, 2.16], [4.95, 3.3, 9.61], [1.5, 7.49, 4.96], [3.8, 5.3, 8.28], [6.63, 1.95, 2.09], [2.01, 1.03, 3.7], [5.81, 7.5, 3.47], [9.42, 0.21, 3.14], [6.09, 5.92, 0.31], [3.32, 3.78, 4.92], [4.65, 8.51, 10.29], [0.81, 6.4, 7.81], [10.33, 4.85, 4.98], [6.92, 7.41, 8.35], [8.16, 3.51, 3.99], [3.69, 1.27, 5.95], [4.91, 10.07, 3.68]], "O": [[0.63, 8.85, 5.58], [5.29, 3.27, 1.04], [5.42, 5.8, 1.92], [3.86, 8.96, 8.72], [1.04, 2.86, 8.29], [8.85, 9.38, 6.93], [5.51, 1.06, 2.96], [2.28, 2.29, 5.19], [4.67, 1.54, 9.49], [0.65, 6.2, 6.04], [10.34, 0.54, 1.5], [3.4, 3.63, 8.8], [0.64, 8.03, 8.47], [6.01, 7.48, 9.92], [4.13, 4.14, 3.43], [1.03, 4.9, 1.64], [10.25, 5.39, 8.94], [0.4, 0.52, 4.24], [7.66, 5.28, 10.06], [8.74, 3.52, 7.99], [2.08, 1.4, 10.39], [9.83, 3.68, 3.38], [7.34, 7.13, 2.69], [4.68, 2.73, 5.72], [4.84, 6.61, 7.48], [10.22, 1.01, 6.7], [8.32, 1.47, 2.45], [9.27, 8.89, 2.8], [2.3, 10.18, 2.18], [4.45, 8.46, 2.85], [6.15, 9.06, 4.45], [10.13, 7.22, 0.67], [9.1, 10.33, 9.72], [1.73, 7.49, 3.07], [8.42, 4.98, 4.99], [3.22, 7.5, 5.4], [6.45, 8.52, 7.04], [6.41, 10.05, 8.94], [7.37, 5.94, 7.43], [6.07, 3.32, 8.09], [10.3, 3.36, 5.97], [1.6, 4.57, 4.18], [3.43, 0.19, 4.51], [8.19, 7.59, 5.06], [9.52, 2.85, 0.1], [1.73, 2.39, 2.6], [5.11, 9.92, 0.72], [8.5, 7.73, 9.18], [5.19, 0.52, 6.61], [2.59, 1.18, 7.35], [3.51, 5.01, 6.23], [5.08, 5.11, 9.59], [1.23, 9.36, 10.34], [9.88, 6.42, 3.46], [6.78, 3.64, 2.89], [2.44, 6.4, 8.56], [8.6, 10.32, 4.8], [5.66, 6.37, 4.97], [7.62, 1.31, 7.38], [7.02, 1.4, 0.38], [7.56, 2.61, 5.39], [3.16, 7.82, 0.51]], "Si": [[0.99, 3.78, 2.82], [1.42, 0.3, 0.87], [5.77, 0.58, 10.15], [8.7, 7.56, 3.44], [5.28, 4.23, 2.38], [4.28, 6.45, 5.98], [10.01, 10.09, 5.72]]}}, "density": {"method": "The volume that VASP's r²SCAN+rVV10 gave after the learned potential's quench.", "known_error": "It was 4% from the measured density (root mean square) in 45 oxide glasses and dense films.", "g_per_cm3": 3.02}, "thermal_conductivity": {"method": "Calculated by the harmonic theory of Allen and Feldman, in r²SCAN+rVV10 without spin, by our plane-wave PAW DFT code. That relaxed the cell's atoms again at its volume, to 0.003 eV/Å, and found its force constants by perturbation theory, at 500 eV and Γ. They were interpolated to 4×4×4 wavevectors, with the long-ranged forces of the Born charges. A mode's diffusivity sums its couplings to the others by the heat flux, and we gave that sum's delta function a Gaussian's standard deviation of 1.5 meV, which is four spacings of the lower half of the modes. The modes have Bose–Einstein statistics, and the structure is frozen at every temperature. Anharmonicity, the long free paths of sound waves, any electrons' heat and a film's interfaces are left out.", "known_error": "It usually reads low, and it failed its check on films. For about 55 bulk oxide glasses at room temperature, it gave a median 0.8 of the measured value, and 0.65 to 1.1 for eight in ten. About a quarter of those were measured as diffusivities, which we multiplied by our own heat capacities. For 19 oxide and nitride films the median was 0.8 too, but that range was 0.5 to 1.6, and it predicted the changes between one laboratory's films no better than assuming none. In–Zn and In–Ga–Zn oxides read 0.45 to 0.75, and no oxide of Hf or Zr could be checked. Other temperatures are nearly unchecked, and the cold values can be much lower still, as Si₃N₄'s was at 100 K.", "at_300_k_w_per_m_k": 1.33, "along_x_y_and_z_at_300_k_w_per_m_k": [1.52, 1.26, 1.2], "by_temperature_w_per_m_k": {"100 K": 0.512, "150 K": 0.805, "200 K": 1.03, "250 K": 1.2, "300 K": 1.33, "400 K": 1.49, "500 K": 1.58, "600 K": 1.64}}, "dielectric_response": {"method": "Perturbation theory in r²SCAN+rVV10 by our DFT code, on a shifted 2×2×2 mesh, with the ions' part from the harmonic modes at Γ. One soft mode can dominate that part in a cell.", "known_error": "These weren't themselves checked against measurements. In 356 oxide cells both constants were a median 2% above those of a method in VASP, whose static constant erred by about 25% against measured oxides. That one was 1.6 to 1.8 times too high for five of nine films with much La or Zr, and only 0.4 to 0.6 of the four highest measured constants, those of Nb₂O₅, SrTa₂O₆, LaLuO₃ and a bismuth borate.", "electronic_dielectric_constant": 2.71, "static_dielectric_constant": 8.04, "mean_born_charges_e": {"Al": 2.77, "O": -1.79, "Si": 3.16}}, "run_times": ["r²SCAN+rVV10 relaxation, perturbation theory with a field and Allen–Feldman sums in our DFT code (101 atoms): 357 s on 16 vCPUs (AMD EPYC)."]}